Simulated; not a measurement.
{"material": "HfC on Si(111)", "family": "metallic compounds on silicon and germanium", "design": {"semiconductor": "Si", "face": "(111)", "contact": "HfC"}, "name": "HfC on Si(111)", "semiconductor": "Si", "semiconductor_face": "(111)", "contact": "HfC", "contact_structure": "rock salt", "contact_space_group": "Fm-3m", "spin": "none, so any magnetic order is left out", "terminating_element": null, "segregated_element": null, "method": "Periodic cells of alternating semiconductor and contact, each with two interfaces and its own orientation of the contact, which takes the strain. The learned potential PET-MAD chose each cell's endings and arrangement. Our DFT code then relaxed all but the semiconductor's middle in r²SCAN (PAW, 480 eV). A barrier joins r²SCAN's Fermi level to the bulk's HSE06 band edges through the electrostatic potential in that middle, with spin–orbit coupling in the valence edge. It and the interface energy are means of the cell's two interfaces. The interface energy is against the bulk semiconductor and the strained contact, whose strain energy is the learned potential's, at the chemical potentials given, which are in the middle of any range that is left free, and against the pure element for any added atoms. That with no reservoir has each cell at the potentials that favour it least, of those that the two crystals allow. A relaxation has settled once its forces are under 0.12 eV/Å and the next step promises under 0.03 eV, or once they are under 0.35 eV/Å and two steps have gained under 0.03 eV.", "check_against_measurements": {"summary": "This method failed its comparison with measurements on such contacts. Against published barriers of 12 compound contacts on Si and Ge, half of them sputtered nitrides and most with one reading, it was 0.30 eV off (root mean square). The difference between two contacts was 0.36 eV off, which is worse than the 0.26 eV of predicting none, and had the right sign in only 7 of 18 pairs that differ by 0.2 eV or more. Three of the nitrides, including the worst miss, had an amorphous layer at the interface, which the calculation lacks, but it fails without them too. SiGe and interface energies are unchecked. So these values are this method's, and aren't known to be a real contact's.", "properties": {}}, "notes": ["every interface is clean and at 0 K; the search lets the outer 3 to 4 Å of each crystal mix, which for a reactive metal can take up most or all of the contact, as that may be only 11 Å thick", "the search is short and can miss the lowest arrangement, and the barriers have no image lowering or band bending", "the k-mesh is shifted to leave out the zone's centre, so states at a band's very edge aren't sampled; a negative barrier means that the Fermi level lies in the band, and its size is rough", "VASP supplied the band edges' small steps from the k-mesh to the true extrema, and the spin–orbit shift"], "electron_barrier_eV": 0.29, "hole_barrier_eV": 0.83, "hse06_band_gap_eV": 1.12, "interface_energy_J_per_m2": 1.0, "interface_energy_with_no_reservoir_J_per_m2": 1.95, "values_are": "means over the cells", "cells_without_a_result": 0, "barrier_standard_error_eV": 0.1, "barrier_standard_error_is": "from the 0.14 eV by which such a contact's cells usually scatter", "chemical_potentials_against_the_elements_eV": {"Si": 0.0, "Hf": -1.14, "C": -1.14}, "cells": [{"contact_face": "(111)", "contact_strains_percent": [1.5, 1.5], "area_angstrom2": 38.4, "formula": "C20Hf25Si45", "electron_barrier_eV": 0.31, "hole_barrier_eV": 0.81, "interface_energy_J_per_m2": 0.9, "rough_electron_barriers_at_the_semiconductors_upper_and_lower_faces_from_the_field_in_its_middle_eV": [0.47, 0.15], "depth_of_the_deepest_atom_whose_bonding_differs_from_the_bulks_angstrom": 3.9, "k_mesh": [6, 6, 1], "largest_force_eV_per_angstrom": 0.076, "relaxation_settled": true, "thickest_mixed_layer_angstrom": 0.6, "contact_atoms": 45, "contact_atoms_over_3.6_angstrom_from_the_semiconductors": 31, "structure_from_the_learned_potential": {"lattice_angstrom": [[0.0, 6.662, 0.0], [-5.77, -3.331, 0.0], [-0.503, -2.287, 38.73]], "species": ["Hf", "Hf", "Hf", "Hf", "C", "C", "C", "C", "Hf", "Hf", "Hf", "Hf", "Si", "Si", "Si", "Si", "Hf", "Si", "Si", "Si", "Si", "Si", "Si", "Si", "Si", "Si", "Si", "Si", "Si", "Si", "Si", "Si", "Si", "Si", "Si", "Si", "Si", "Si", "Si", "Si", "Si", "Si", "Si", "Si", "Si", "Si", "Si", "Si", "Si", "Si", "Si", "Si", "Si", "Si", "Si", "Si", "Si", "Si", "Hf", "Hf", "Hf", "Hf", "C", "C", "C", "C", "Hf", "Hf", "Hf", "Hf", "C", "C", "C", "C", "Hf", "Hf", "Hf", "Hf", "C", "C", "C", "C", "Hf", "Hf", "Hf", "Hf", "C", "C", "C", "C"], "cartesian_positions_angstrom": [[-2.392, 1.739, -15.353], [-2.387, 5.043, -15.345], [-5.287, 0.068, -15.343], [-5.265, 3.385, -15.335], [-1.425, 0.082, -13.95], [-4.325, 1.736, -13.943], [-1.424, 3.388, -13.924], [-4.319, -1.627, -13.906], [-3.342, 0.06, -12.834], [-0.476, 1.705, -12.774], [-0.501, 5.092, -12.713], [-3.33, 3.368, -12.686], [-2.681, -1.52, -10.754], [-5.22, 3.494, -10.65], [-4.554, 1.151, -10.621], [-1.082, 3.378, -10.576], [-1.98, 0.912, -10.091], [-3.9, 0.021, -8.342], [-1.891, 3.347, -8.303], [-5.723, 3.298, -8.296], [-3.841, -2.2, -7.501], [-5.763, 1.107, -7.436], [-1.918, 1.11, -7.436], [-1.923, 1.11, -5.104], [-3.846, -2.221, -5.104], [0.0, 4.442, -5.104], [0.0, 2.221, -4.318], [-1.923, -1.11, -4.318], [-3.846, 2.221, -4.318], [0.0, 2.221, -1.963], [-1.923, -1.11, -1.963], [-3.846, 2.221, -1.963], [-3.846, 0.0, -1.178], [0.0, 6.662, -1.178], [-1.923, 3.331, -1.178], [-3.846, 0.0, 1.178], [0.0, 6.662, 1.178], [-1.923, 3.331, 1.178], [-1.923, 1.11, 1.963], [-3.846, -2.221, 1.963], [0.0, 4.442, 1.963], [-1.923, 1.11, 4.318], [-3.846, -2.221, 4.318], [0.0, 4.442, 4.318], [0.0, 2.221, 5.104], [-1.923, -1.11, 5.104], [-3.846, 2.221, 5.104], [-3.875, 2.229, 7.462], [-5.758, -1.099, 7.463], [-1.929, 5.528, 7.464], [-1.934, 3.283, 8.244], [-3.814, 0.018, 8.244], [-0.044, 0.022, 8.245], [-1.933, 3.036, 10.584], [-3.604, 0.151, 10.584], [-0.254, 0.151, 10.586], [-3.849, -2.217, 10.873], [-0.011, 4.438, 10.94], [-1.931, 1.104, 12.803], [-4.798, -0.562, 12.939], [-4.828, 2.786, 12.939], [-1.942, 4.415, 12.942], [-3.83, 1.091, 14.044], [-0.974, -0.536, 14.045], [-0.993, 2.749, 14.044], [-3.855, 4.433, 14.17], [-2.883, -0.56, 15.498], [-2.895, 2.758, 15.498], [-0.016, 1.11, 15.498], [-5.778, 1.103, 15.515], [-4.82, -0.555, 16.772], [-1.932, 1.102, 16.778], [-4.823, 2.761, 16.772], [-1.924, 4.432, 16.772], [-0.968, 6.1, 18.127], [-3.854, 4.435, 18.122], [-0.97, 2.772, 18.127], [-3.856, 1.104, 18.127], [-5.778, -2.227, 19.44], [-2.895, -0.564, 19.441], [-5.779, 1.102, 19.446], [-2.894, 2.77, 19.44], [-1.932, 4.437, 20.764], [-4.818, 2.773, 20.765], [-1.931, 1.105, 20.754], [-4.817, -0.562, 20.759], [-0.972, 6.103, 22.106], [-3.856, 4.433, 22.111], [-0.972, 2.766, 22.11], [-3.854, 1.108, 22.107]]}, "structure_relaxed_in_r2scan": {"lattice_angstrom": [[0.0, 6.662, 0.0], [-5.77, -3.331, 0.0], [-0.48, -2.282, 38.727]], "species": ["Hf", "Hf", "Hf", "Hf", "C", "C", "C", "C", "Hf", "Hf", "Hf", "Hf", "Si", "Si", "Si", "Si", "Hf", "Si", "Si", "Si", "Si", "Si", "Si", "Si", "Si", "Si", "Si", "Si", "Si", "Si", "Si", "Si", "Si", "Si", "Si", "Si", "Si", "Si", "Si", "Si", "Si", "Si", "Si", "Si", "Si", "Si", "Si", "Si", "Si", "Si", "Si", "Si", "Si", "Si", "Si", "Si", "Si", "Si", "Hf", "Hf", "Hf", "Hf", "C", "C", "C", "C", "Hf", "Hf", "Hf", "Hf", "C", "C", "C", "C", "Hf", "Hf", "Hf", "Hf", "C", "C", "C", "C", "Hf", "Hf", "Hf", "Hf", "C", "C", "C", "C"], "cartesian_positions_angstrom": [[-2.404, 1.754, -15.349], [-2.386, 5.055, -15.338], [-5.303, 0.087, -15.33], [-5.274, 3.398, -15.324], [-1.437, 0.081, -13.932], [-4.359, 1.736, -13.927], [-1.449, 3.405, -13.923], [-4.331, -1.604, -13.893], [-3.346, 0.085, -12.818], [-0.5, 1.728, -12.75], [-0.488, 5.113, -12.665], [-3.343, 3.387, -12.652], [-2.71, -1.502, -10.691], [-5.233, 3.575, -10.657], [-4.52, 1.265, -10.58], [-1.112, 3.423, -10.568], [-1.989, 0.945, -10.082], [-3.878, -0.026, -8.342], [-1.897, 3.323, -8.306], [-5.715, 3.279, -8.311], [-3.835, -2.223, -7.481], [-5.742, 1.063, -7.453], [-1.92, 1.073, -7.436], [-1.923, 1.11, -5.104], [-3.846, -2.221, -5.104], [0.0, 4.442, -5.104], [0.0, 2.221, -4.318], [-1.923, -1.11, -4.318], [-3.846, 2.221, -4.318], [0.0, 2.221, -1.963], [-1.923, -1.11, -1.963], [-3.846, 2.221, -1.963], [-3.846, 0.0, -1.178], [0.0, 6.662, -1.178], [-1.923, 3.331, -1.178], [-3.846, 0.0, 1.178], [0.0, 6.662, 1.178], [-1.923, 3.331, 1.178], [-1.923, 1.11, 1.963], [-3.846, -2.221, 1.963], [0.0, 4.442, 1.963], [-1.923, 1.11, 4.318], [-3.846, -2.221, 4.318], [0.0, 4.442, 4.318], [0.0, 2.221, 5.104], [-1.923, -1.11, 5.104], [-3.846, 2.221, 5.104], [-3.86, 2.228, 7.463], [-5.748, -1.107, 7.46], [-1.926, 5.529, 7.465], [-1.911, 3.286, 8.242], [-3.813, 0.014, 8.251], [-0.027, 0.009, 8.244], [-1.92, 3.016, 10.583], [-3.598, 0.118, 10.596], [-0.222, 0.169, 10.585], [-3.815, -2.256, 10.846], [0.001, 4.439, 10.873], [-1.932, 1.088, 12.782], [-4.815, -0.565, 12.92], [-4.853, 2.782, 12.922], [-1.954, 4.395, 12.93], [-3.848, 1.092, 14.049], [-0.977, -0.545, 14.043], [-0.992, 2.776, 14.066], [-3.856, 4.446, 14.162], [-2.904, -0.561, 15.49], [-2.904, 2.76, 15.493], [-0.015, 1.106, 15.499], [-5.783, 1.1, 15.51], [-4.823, -0.549, 16.771], [-1.932, 1.118, 16.769], [-4.825, 2.772, 16.774], [-1.927, 4.448, 16.782], [-0.972, 6.097, 18.118], [-3.854, 4.434, 18.13], [-0.975, 2.771, 18.119], [-3.858, 1.105, 18.123], [-5.779, -2.214, 19.451], [-2.896, -0.553, 19.445], [-5.779, 1.112, 19.448], [-2.898, 2.778, 19.44], [-1.928, 4.447, 20.766], [-4.814, 2.778, 20.766], [-1.923, 1.111, 20.755], [-4.813, -0.556, 20.755], [-0.976, 6.106, 22.118], [-3.854, 4.443, 22.116], [-0.972, 2.776, 22.118], [-3.855, 1.118, 22.12]]}}, {"contact_face": "(110)", "contact_strains_percent": [3.6, 1.5], "area_angstrom2": 64.1, "formula": "C27Hf32Si77", "electron_barrier_eV": 0.26, "hole_barrier_eV": 0.86, "interface_energy_J_per_m2": 1.1, "k_mesh": [4, 4, 1], "largest_force_eV_per_angstrom": 0.064, "relaxation_settled": true, "thickest_mixed_layer_angstrom": 0.0, "contact_atoms": 59, "contact_atoms_over_3.6_angstrom_from_the_semiconductors": 38, "structure_from_the_learned_potential": {"lattice_angstrom": [[0.0, 6.662, 0.0], [-9.616, -3.331, 0.0], [-3.785, 1.244, 36.441]], "species": ["C", "C", "Hf", "Hf", "Hf", "Hf", "C", "C", "Hf", "Hf", "Hf", "Hf", "C", "C", "C", "C", "C", "C", "Hf", "Hf", "Hf", "Hf", "Si", "Si", "Si", "Si", "Si", "Si", "Si", "Si", "Si", "Si", "Si", "Si", "Si", "Si", "Si", "Si", "Si", "Si", "Si", "Si", "Si", "Si", "Si", "Si", "Si", "Si", "Si", "Si", "Si", "Si", "Si", "Si", "Si", "Si", "Si", "Si", "Si", "Si", "Si", "Si", "Si", "Si", "Si", "Si", "Si", "Si", "Si", "Si", "Si", "Si", "Si", "Si", "Si", "Si", "Si", "Si", "Si", "Si", "Si", "Si", "Si", "Si", "Si", "Si", "Si", "Si", "Si", "Si", "Si", "Si", "Si", "Si", "Si", "Si", "Si", "Si", "Si", "Hf", "Hf", "Hf", "Hf", "C", "C", "C", "C", "C", "Hf", "Hf", "Hf", "Hf", "C", "C", "C", "C", "Hf", "Hf", "Hf", "Hf", "C", "C", "C", "C", "Hf", "Hf", "Hf", "Hf", "C", "C", "C", "C", "Hf", "Hf", "Hf", "Hf"], "cartesian_positions_angstrom": [[-3.444, 1.656, -15.996], [-3.445, 4.992, -15.995], [-5.85, 1.657, -15.973], [-5.85, -1.671, -15.973], [-1.037, 4.993, -15.975], [-1.037, 1.659, -15.974], [-8.255, -1.669, -15.86], [-8.255, 1.655, -15.86], [-3.442, 3.324, -14.443], [-3.44, -0.007, -14.412], [-8.23, 3.324, -14.354], [-8.282, -0.007, -14.339], [-5.833, 3.323, -14.265], [-5.869, -0.008, -14.261], [-1.042, -0.008, -14.267], [-1.042, 3.322, -14.265], [-3.441, 4.996, -12.886], [-3.444, 1.65, -12.877], [-5.654, 1.658, -12.784], [-5.654, -1.668, -12.787], [-1.243, 4.984, -12.782], [-1.245, 1.666, -12.78], [-8.239, -1.761, -11.886], [-8.235, 1.765, -11.888], [-3.493, 4.758, -11.076], [-3.501, 1.9, -11.065], [-0.062, -0.005, -10.773], [-7.132, 0.0, -10.69], [-5.449, 3.329, -10.614], [-1.636, 3.324, -10.523], [-4.54, -0.01, -10.316], [-9.616, 3.321, -8.372], [-7.64, -0.003, -8.331], [-5.751, 3.331, -8.282], [-1.86, 3.318, -8.205], [-3.945, -0.01, -8.083], [-7.698, -2.222, -7.519], [-9.561, 1.12, -7.494], [-1.916, 1.076, -7.485], [-3.831, 4.405, -7.44], [-5.823, 1.145, -7.405], [-7.693, -2.221, -5.104], [-3.846, 4.442, -5.104], [-5.77, 1.11, -5.104], [0.0, 4.442, -5.104], [-1.923, 1.11, -5.104], [-5.77, -1.11, -4.318], [-1.923, 5.552, -4.318], [-3.846, 2.221, -4.318], [-7.693, 2.221, -4.318], [0.0, 2.221, -4.318], [-5.77, -1.11, -1.963], [-1.923, 5.552, -1.963], [-3.846, 2.221, -1.963], [-7.693, 2.221, -1.963], [0.0, 2.221, -1.963], [-3.846, 0.0, -1.178], [0.0, 6.662, -1.178], [-1.923, 3.331, -1.178], [-5.77, 3.331, -1.178], [-7.693, 0.0, -1.178], [-3.846, 0.0, 1.178], [0.0, 6.662, 1.178], [-1.923, 3.331, 1.178], [-5.77, 3.331, 1.178], [-7.693, 0.0, 1.178], [-1.923, 1.11, 1.963], [-7.693, -2.221, 1.963], [0.0, 4.442, 1.963], [-3.846, 4.442, 1.963], [-5.77, 1.11, 1.963], [-1.923, 1.11, 4.318], [-7.693, -2.221, 4.318], [0.0, 4.442, 4.318], [-3.846, 4.442, 4.318], [-5.77, 1.11, 4.318], [0.0, 2.221, 5.104], [-5.77, -1.11, 5.104], [-7.693, 2.221, 5.104], [-1.923, 5.552, 5.104], [-3.846, 2.221, 5.104], [-9.622, -1.107, 7.391], [-1.889, 5.588, 7.479], [-3.844, 2.213, 7.491], [-7.737, 2.258, 7.484], [-5.786, -1.119, 7.495], [-1.892, 3.354, 8.186], [-7.739, 0.023, 8.192], [-3.831, -0.033, 8.254], [-5.794, 3.298, 8.264], [-9.623, -3.245, 8.379], [-1.346, 3.114, 10.436], [-8.311, -0.218, 10.439], [-3.498, -0.297, 10.563], [-6.111, 3.035, 10.577], [-0.017, 1.099, 10.61], [-0.018, 4.84, 11.518], [-4.906, 4.758, 11.658], [-4.744, 1.386, 11.657], [-7.459, -2.082, 12.463], [-2.194, 1.254, 12.472], [-2.424, 4.58, 12.488], [-7.226, 1.244, 12.481], [-0.019, 1.141, 12.49], [-7.235, 2.903, 13.944], [-2.415, -0.426, 13.958], [-2.402, 2.908, 13.964], [-7.253, -0.424, 13.954], [-4.796, 2.918, 14.061], [-4.851, -0.412, 14.066], [-0.018, 2.87, 14.082], [-0.02, 6.227, 14.086], [-4.828, 4.58, 15.566], [-4.817, 1.252, 15.567], [-0.021, 1.231, 15.609], [-0.022, 4.553, 15.621], [-2.427, 1.238, 15.655], [-7.222, -2.094, 15.64], [-2.408, 4.568, 15.657], [-7.243, 1.237, 15.643], [-7.226, -0.428, 17.221], [-2.426, 2.904, 17.26], [-7.226, 2.902, 17.218], [-2.427, -0.428, 17.258], [-4.819, -0.423, 17.255], [-0.021, 2.9, 17.266], [-4.82, 2.908, 17.254], [-0.021, 6.232, 17.267], [-0.032, 4.567, 18.883], [-4.814, 4.571, 18.868], [-0.032, 1.235, 18.88], [-4.813, 1.239, 18.869], [-7.225, 1.238, 18.841], [-2.422, 4.57, 18.877], [-7.226, -2.093, 18.833], [-2.421, 1.238, 18.873]]}, "structure_relaxed_in_r2scan": {"lattice_angstrom": [[0.0, 6.662, 0.0], [-9.616, -3.331, 0.0], [-3.792, 1.252, 36.455]], "species": ["C", "C", "Hf", "Hf", "Hf", "Hf", "C", "C", "Hf", "Hf", "Hf", "Hf", "C", "C", "C", "C", "C", "C", "Hf", "Hf", "Hf", "Hf", "Si", "Si", "Si", "Si", "Si", "Si", "Si", "Si", "Si", "Si", "Si", "Si", "Si", "Si", "Si", "Si", "Si", "Si", "Si", "Si", "Si", "Si", "Si", "Si", "Si", "Si", "Si", "Si", "Si", "Si", "Si", "Si", "Si", "Si", "Si", "Si", "Si", "Si", "Si", "Si", "Si", "Si", "Si", "Si", "Si", "Si", "Si", "Si", "Si", "Si", "Si", "Si", "Si", "Si", "Si", "Si", "Si", "Si", "Si", "Si", "Si", "Si", "Si", "Si", "Si", "Si", "Si", "Si", "Si", "Si", "Si", "Si", "Si", "Si", "Si", "Si", "Si", "Hf", "Hf", "Hf", "Hf", "C", "C", "C", "C", "C", "Hf", "Hf", "Hf", "Hf", "C", "C", "C", "C", "Hf", "Hf", "Hf", "Hf", "C", "C", "C", "C", "Hf", "Hf", "Hf", "Hf", "C", "C", "C", "C", "Hf", "Hf", "Hf", "Hf"], "cartesian_positions_angstrom": [[-3.434, 1.651, -16.005], [-3.432, 4.991, -16.003], [-5.849, 1.656, -15.993], [-5.849, -1.676, -15.995], [-1.026, 4.987, -15.984], [-1.029, 1.661, -15.983], [-8.252, -1.671, -15.867], [-8.251, 1.651, -15.874], [-3.426, 3.322, -14.464], [-3.437, -0.008, -14.424], [-8.25, 3.322, -14.369], [-8.262, -0.012, -14.35], [-5.83, 3.319, -14.292], [-5.854, -0.008, -14.281], [-1.021, -0.011, -14.263], [-1.042, 3.321, -14.276], [-3.444, 4.977, -12.9], [-3.44, 1.67, -12.886], [-5.651, 1.675, -12.822], [-5.647, -1.698, -12.824], [-1.244, 4.976, -12.78], [-1.248, 1.668, -12.773], [-8.216, -1.753, -11.878], [-8.226, 1.726, -11.894], [-3.538, 4.757, -11.076], [-3.547, 1.898, -11.057], [-0.013, -0.012, -10.796], [-7.105, -0.013, -10.666], [-5.487, 3.33, -10.643], [-1.682, 3.326, -10.513], [-4.545, -0.012, -10.283], [-9.608, 3.334, -8.385], [-7.656, 0.001, -8.312], [-5.756, 3.329, -8.296], [-1.883, 3.332, -8.196], [-3.937, -0.005, -8.052], [-7.698, -2.224, -7.512], [-9.574, 1.131, -7.493], [-1.909, 1.086, -7.487], [-3.847, 4.405, -7.43], [-5.828, 1.147, -7.398], [-7.693, -2.221, -5.104], [-3.846, 4.442, -5.104], [-5.77, 1.11, -5.104], [0.0, 4.442, -5.104], [-1.923, 1.11, -5.104], [-5.77, -1.11, -4.318], [-1.923, 5.552, -4.318], [-3.846, 2.221, -4.318], [-7.693, 2.221, -4.318], [0.0, 2.221, -4.318], [-5.77, -1.11, -1.963], [-1.923, 5.552, -1.963], [-3.846, 2.221, -1.963], [-7.693, 2.221, -1.963], [0.0, 2.221, -1.963], [-3.846, 0.0, -1.178], [0.0, 6.662, -1.178], [-1.923, 3.331, -1.178], [-5.77, 3.331, -1.178], [-7.693, 0.0, -1.178], [-3.846, 0.0, 1.178], [0.0, 6.662, 1.178], [-1.923, 3.331, 1.178], [-5.77, 3.331, 1.178], [-7.693, 0.0, 1.178], [-1.923, 1.11, 1.963], [-7.693, -2.221, 1.963], [0.0, 4.442, 1.963], [-3.846, 4.442, 1.963], [-5.77, 1.11, 1.963], [-1.923, 1.11, 4.318], [-7.693, -2.221, 4.318], [0.0, 4.442, 4.318], [-3.846, 4.442, 4.318], [-5.77, 1.11, 4.318], [0.0, 2.221, 5.104], [-5.77, -1.11, 5.104], [-7.693, 2.221, 5.104], [-1.923, 5.552, 5.104], [-3.846, 2.221, 5.104], [-9.623, -1.114, 7.38], [-1.892, 5.587, 7.477], [-3.836, 2.211, 7.496], [-7.734, 2.256, 7.478], [-5.791, -1.121, 7.496], [-1.878, 3.348, 8.188], [-7.751, 0.017, 8.188], [-3.837, -0.038, 8.257], [-5.788, 3.294, 8.261], [-9.622, -3.257, 8.386], [-1.331, 3.098, 10.441], [-8.305, -0.235, 10.438], [-3.521, -0.276, 10.571], [-6.114, 3.052, 10.572], [-0.016, 1.083, 10.614], [-0.013, 4.816, 11.582], [-4.941, 4.809, 11.654], [-4.704, 1.461, 11.654], [-7.46, -2.08, 12.474], [-2.184, 1.256, 12.48], [-2.434, 4.58, 12.473], [-7.209, 1.245, 12.467], [-0.016, 1.157, 12.496], [-7.224, 2.9, 13.942], [-2.417, -0.429, 13.954], [-2.391, 2.919, 13.974], [-7.254, -0.413, 13.965], [-4.779, 2.922, 14.059], [-4.858, -0.41, 14.059], [-0.016, 2.877, 14.108], [-0.021, 6.23, 14.093], [-4.826, 4.587, 15.565], [-4.811, 1.256, 15.568], [-0.018, 1.235, 15.613], [-0.018, 4.556, 15.628], [-2.426, 1.235, 15.674], [-7.214, -2.098, 15.66], [-2.41, 4.565, 15.661], [-7.232, 1.234, 15.645], [-7.225, -0.426, 17.229], [-2.42, 2.905, 17.266], [-7.219, 2.911, 17.228], [-2.425, -0.421, 17.269], [-4.812, -0.418, 17.259], [-0.026, 2.902, 17.279], [-4.818, 2.91, 17.259], [-0.023, 6.234, 17.27], [-0.025, 4.571, 18.886], [-4.814, 4.573, 18.875], [-0.023, 1.239, 18.882], [-4.812, 1.244, 18.868], [-7.222, 1.241, 18.847], [-2.417, 4.574, 18.872], [-7.222, -2.089, 18.84], [-2.43, 1.24, 18.875]]}}], "notes_on_the_results": {"notes": ["the search could add or remove atoms at the chemical potentials given, as if from a reservoir, and the interface energy includes what that gained; had the two crystals been their only source, with pure elements left over, the same cells would give 1.95 J/m², or less if those elements reacted in turn"]}, "run_times": ["structure search with the learned potential PET-MAD, 6 runs (90 to 208 atoms): 586 to 1,338 s each on 16 vCPUs (AMD EPYC).", "r²SCAN relaxation in our DFT code, 2 runs (90 to 136 atoms): 98 to 103 s each on 16 vCPUs (AMD EPYC, Intel Xeon).", "r²SCAN single point in our DFT code (90 atoms): 548 s on 16 vCPUs (Intel Xeon).", "r²SCAN single point in our DFT code (136 atoms): 146 s on 16 vCPUs (AMD EPYC)."]}